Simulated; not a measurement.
{"formula": "BiMoO4", "space_group": "Pnc2", "property": "effective masses", "method": {"name": "r²SCAN+U without spin–orbit coupling or phonons, as the bare bands' conductivity masses, averaged over each edge's carriers at 300 K", "program": "The DFT code and BoltzTraP2 26.3.1", "known_error": "We have no test on magnets, whose masses depend strongly on the functional and the U."}, "notes": ["A carrier's mass is the harmonic mean over directions.", "The distance to the next band is the least at one k-point, among the states within 0.1 eV of the edge.", "The masses are averaged over magnetic domains.", "Spin–orbit coupling on its heavy atoms can change the masses markedly.", "The moments are held in their order, which a real crystal may have lost at 300 K. Another order, even of nearly the same energy, can halve or double a heavy mass.", "These masses can depend strongly on the U, and with the same U two codes differed by a quarter in one of our tests. Real carriers in such a crystal may hop as small polarons, which are left out.", "The remaining notes are on the crystal's structure and ground state.", "The gap in r²SCAN+U may be too narrow, but a U on Mo or W can also open a gap in a crystal that is really a metal.", "r²SCAN+U can choose the wrong magnetic order, or give one to a crystal that really has none.", "A U can give moments to a compound with one d electron that really has none, as it does the metal SrVO₃, and VO₂, whose ions really pair."], "caution": "The crystal's structure or ground state is in some doubt; see the notes after the results.", "values": {"electron_mass_mₑ": 1.4, "electron_masses_by_direction_mₑ": {"along a": 0.81, "along c": 1.1, "along b": 35}, "electron_density_of_states_mass_mₑ": 2.9, "effective_density_of_conduction_states_at_300_K_per_cm3": 1.2e+20, "distance_to_the_next_conduction_band_of_its_spin_eV": 0.0, "hole_mass_mₑ": 2.9, "hole_masses_by_direction_mₑ": {"along a": 2.3, "along b": 3.2, "along c": 3.6}, "hole_density_of_states_mass_mₑ": 4.0, "effective_density_of_valence_states_at_300_K_per_cm3": 2e+20, "distance_to_the_next_valence_band_of_its_spin_eV": 0.46}, "structure": {"cell": {"a": 5.202, "b": 5.437, "c": 5.565}, "sites": [["Bi", "2a", 0, 0, 0], ["Mo", "2b", 0.5, 0, 0.442], ["O", "4c", 0.2126, 0.1602, 0.3287], ["O", "4c", 0.3231, 0.7165, 0.1565]], "relaxed_in": "r²SCAN+U (U = 2.7 eV on Mo)", "starting_structure": "a calculated one from the Alexandria database"}, "ground_state": {"method": "r²SCAN+U", "program": "dft", "energy_above_hull_meV_per_atom": 75, "magnetic_order": "antiferromagnetic"}, "notes_on_the_results": {"notes": ["The magnetic cell is twice as large as the crystal's primitive cell. That folds the bands, so the next band can be the same one, brought from another wavevector.", "The remaining notes are on the crystal's structure and ground state.", "In its magnetic order, a distortion strains the crystal by up to 0.2% and shifts atoms by up to 0.01 Å, which is averaged out in the structure that is given."]}, "run_times": {"this_property": ["r²SCAN+U single point with band energies, 7 runs (24 atoms, 128 k-points, spin-polarised): from 31 s (bands at 2 k-points) to 2.2 min (bands at 320 k-points) on 16 vCPUs (AMD EPYC), summing to 10 min.", "BoltzTraP2, band interpolation and Boltzmann transport (24 atoms, 8 bands, 700 irreducible k-points): 24 s on 4 vCPUs (Intel Xeon).", "Together these used 2.8 vCPU-hours."]}}